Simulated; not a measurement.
{"material": "amorphous Si₆₀Al₄₀ oxynitride with 11% N", "nominal_atomic_percent": {"Al": 14.78, "N": 6.94, "O": 56.11, "Si": 22.17}, "how_its_cells_were_made": "The learned potential PET-MAD-S 1.6 cooled 6 melts of about 101 atoms (starting temperature 4000 to 4200 K) at 88 to 93 K/ps, with its pressure corrected to DFT's, to 45% of their starting temperature, and then to 300 K in a few ps. VASP, in r²SCAN+rVV10 without spin, then relaxed each glass's atoms and volume at 0 K. Springs kept the hot anions from pairing. So fast a quench leaves more disorder than a real glass has, and the composition may really crystallise or unmix.", "cell": "Number 2 of 6. One cell's values scatter about the glass's.", "atoms_in_the_cell": {"Al": 15, "N": 7, "O": 56, "Si": 22}, "structure": {"method": "A learned potential's quench, last relaxed in r²SCAN+rVV10 by our DFT code.", "cubic_cell_side_angstrom": 10.812, "positions_angstrom": {"Al": [[8.69, 0.58, 5.85], [6.04, 7.03, 6.33], [4.83, 0.62, 2.78], [7.85, 7.46, 3.26], [0.85, 3.48, 5.48], [8.12, 2.28, 0.77], [10.76, 3.65, 2.72], [6.78, 5.25, 0.2], [6.34, 10.1, 5.59], [2.66, 2.25, 3.48], [0.92, 1.84, 9.25], [3.92, 9.76, 6.63], [1.93, 9.72, 8.79], [10.46, 9.06, 4.85], [4.12, 1.14, 8.89]], "N": [[2.22, 3.75, 4.41], [0.99, 5.09, 2.37], [0.9, 0.33, 8.28], [7.58, 7.32, 7.54], [8.02, 6.55, 10.48], [5.48, 5.43, 7.18], [10.13, 7.78, 6.11]], "O": [[2.39, 8.92, 10.25], [8.64, 0.87, 4.11], [4.75, 7.95, 0.28], [6.13, 4.66, 1.79], [6.88, 3.16, 8.01], [3.62, 10.32, 8.29], [0.77, 6.0, 7.93], [1.66, 4.14, 10.8], [1.08, 9.32, 3.9], [3.45, 8.87, 4.98], [2.2, 10.53, 5.98], [7.57, 7.28, 5.0], [10.64, 10.69, 2.07], [3.45, 4.44, 8.81], [9.29, 8.77, 3.46], [10.61, 6.03, 0.24], [9.88, 7.71, 8.78], [2.46, 6.52, 4.24], [5.06, 6.78, 4.85], [4.91, 10.22, 1.59], [4.16, 3.46, 0.45], [9.73, 8.42, 0.89], [3.79, 7.04, 8.86], [5.52, 5.45, 9.91], [7.31, 3.56, 10.63], [5.59, 1.55, 9.72], [9.72, 2.54, 1.62], [1.09, 1.93, 6.04], [2.74, 2.07, 9.6], [10.05, 3.54, 4.32], [4.35, 2.4, 2.74], [9.11, 5.2, 8.48], [4.72, 0.28, 5.66], [7.03, 1.8, 2.08], [3.07, 0.44, 3.57], [4.39, 2.0, 7.44], [6.89, 0.78, 6.47], [0.54, 1.28, 0.01], [8.18, 1.47, 10.0], [6.54, 8.14, 2.35], [9.1, 2.18, 6.42], [6.24, 10.8, 3.78], [3.71, 4.95, 2.59], [1.12, 2.15, 2.54], [10.39, 10.62, 5.84], [7.81, 4.49, 5.88], [10.45, 4.38, 6.44], [5.47, 8.83, 6.5], [1.46, 8.49, 7.63], [5.78, 3.02, 5.61], [3.94, 8.05, 2.7], [8.07, 9.58, 5.84], [0.3, 3.36, 8.7], [2.49, 6.53, 0.4], [8.76, 6.35, 2.24], [8.14, 10.4, 1.81]], "Si": [[1.26, 5.54, 0.74], [3.34, 7.63, 10.34], [3.04, 3.62, 10.12], [10.59, 4.73, 8.1], [0.13, 1.34, 1.49], [4.6, 5.61, 8.64], [8.51, 6.74, 8.84], [8.45, 7.95, 6.26], [5.45, 1.62, 6.34], [3.81, 7.42, 4.17], [0.19, 7.52, 7.6], [9.27, 6.83, 0.76], [2.33, 5.11, 3.43], [7.58, 0.57, 2.98], [9.13, 3.6, 5.73], [4.73, 3.91, 1.89], [6.41, 4.1, 6.74], [2.39, 10.0, 4.43], [5.13, 8.61, 1.71], [0.86, 0.49, 6.65], [9.5, 9.54, 1.99], [6.94, 2.38, 9.44]]}}, "density": {"method": "The volume that VASP's r²SCAN+rVV10 gave after the learned potential's quench.", "known_error": "It was 4% from the measured density (root mean square) in 45 oxide glasses and dense films.", "g_per_cm3": 2.65}, "thermal_conductivity": {"method": "Calculated by the harmonic theory of Allen and Feldman, in r²SCAN+rVV10 without spin, by our plane-wave PAW DFT code. That relaxed the cell's atoms again at its volume, to 0.003 eV/Å, and found its force constants by perturbation theory, at 500 eV and Γ. They were interpolated to 4×4×4 wavevectors, with the long-ranged forces of the Born charges. A mode's diffusivity sums its couplings to the others by the heat flux, and we gave that sum's delta function a Gaussian's standard deviation of 1.6 meV, which is four spacings of the lower half of the modes. The modes have Bose–Einstein statistics, and the structure is frozen at every temperature. Anharmonicity, the long free paths of sound waves, any electrons' heat and a film's interfaces are left out.", "known_error": "It usually reads low, and it failed its check on films. For about 55 bulk oxide glasses at room temperature, it gave a median 0.8 of the measured value, and 0.65 to 1.1 for eight in ten. About a quarter of those were measured as diffusivities, which we multiplied by our own heat capacities. For 19 oxide and nitride films the median was 0.8 too, but that range was 0.5 to 1.6, and it predicted the changes between one laboratory's films no better than assuming none. In–Zn and In–Ga–Zn oxides read 0.45 to 0.75, and no oxide of Hf or Zr could be checked. Other temperatures are nearly unchecked, and the cold values can be much lower still, as Si₃N₄'s was at 100 K.", "at_300_k_w_per_m_k": 1.02, "along_x_y_and_z_at_300_k_w_per_m_k": [1.07, 1.02, 0.97], "by_temperature_w_per_m_k": {"100 K": 0.448, "150 K": 0.661, "200 K": 0.817, "250 K": 0.932, "300 K": 1.02, "400 K": 1.13, "500 K": 1.21, "600 K": 1.25}}, "dielectric_response": {"method": "Perturbation theory in r²SCAN+rVV10 by our DFT code, on a shifted 2×2×2 mesh, with the ions' part from the harmonic modes at Γ. One soft mode can dominate that part in a cell.", "known_error": "These weren't themselves checked against measurements. In 356 oxide cells both constants were a median 2% above those of a method in VASP, whose static constant erred by about 25% against measured oxides. That one was 1.6 to 1.8 times too high for five of nine films with much La or Zr, and only 0.4 to 0.6 of the four highest measured constants, those of Nb₂O₅, SrTa₂O₆, LaLuO₃ and a bismuth borate.", "electronic_dielectric_constant": 2.58, "static_dielectric_constant": 5.67, "mean_born_charges_e": {"Al": 2.74, "N": -2.0, "O": -1.71, "Si": 3.13}}, "run_times": ["r²SCAN+rVV10 relaxation, perturbation theory with a field and Allen–Feldman sums in our DFT code (100 atoms): 369 s on 16 vCPUs (AMD EPYC)."]}